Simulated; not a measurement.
{"formula": "LuNbO4", "space_group": "C2/c", "property": "large polarons", "method": {"name": "r²SCAN, by Fröhlich's model and Feynman's solution of it, from the band masses, the Born charges and the vibrations at Γ", "program": "dft", "known_error": "In our tests on six simple semiconductors and halides, the electrons' coupling lay within 20% of the value that follows from measurements in five (listed by Devreese, arXiv:cond-mat/0004497) and was half of it in CuCl (whose measured phonon we took from memory), and holes, edges of d or f bands and compounds of Pb, Bi or Po weren't tested."}, "notes": ["r²SCAN puts lutetium's filled 4f level too high, which may make the holes too heavy. In our tests on 66 wide-gap oxides of Lu, their conductivity mass in r²SCAN was typically 1.5 times that on HSE06's bands, and in 20 it was over twice that.", "Masses are in electron masses, at the polar phonons' energy from each band edge, and α is the Fröhlich coupling. The model leaves out short-range forces, which can trap a carrier whatever its α.", "Here k is in the reciprocal vectors of the cell that is given.", "The remaining notes are on the crystal's structure and ground state.", "In a wide-gap oxide of Ti, V, Nb, Ta, Mo or W, the gap in r²SCAN is typically 0 to 15% below the measured edge of absorption, by our tests."], "values": {"electron_frohlich_coupling": 3.91, "electron_polaron_binding_meV": 278, "electron_polaron_mass_m_e": 6.6, "hole_frohlich_coupling": 3.95, "hole_polaron_binding_meV": 281, "hole_polaron_mass_m_e": null, "mean_longitudinal_polar_phonon_meV": 67}, "structure": {"cell": {"a": 7.015, "b": 10.833, "c": 5.054, "beta": 132.18}, "sites": [["Lu", "4e", 0, 0.1282, 0.25], ["Nb", "4e", 0, 0.6098, 0.25], ["O", "8f", 0.1652, 0.2881, 0.6631], ["O", "8f", 0.2498, 0.0324, 0.7931]], "relaxed_in": "r²SCAN", "starting_structure": "a calculated one from the Materials Project"}, "ground_state": {"method": "r²SCAN", "program": "dft", "energy_above_hull_meV_per_atom": 0, "magnetic_order": "none"}, "notes_on_the_results": {"notes": ["ε∞ is 4.62 and ε₀ is 20.1, and 1/ε∞ − 1/ε₀, as a mean over directions, is 0.165. The longitudinal polar modes that screen most lie between 31 and 103 meV. One mean stands for them only roughly.", "Electrons, at a point near k = (0.09, 0, 0.4): the conductivity mass is 2.5, and α uses ⟨√m⟩² = 2.6. Summed over the polar modes, α is 3.91, and with a mean phonon of 67 meV the length √(ħ/2mω) is 4.7 Å. The polaron is bound by 278 meV, and its mass is 6.6. By direction and band, the masses run from about 1.7 to 6.3 or more, so one mass stands for them only roughly. So heavy a carrier, with so short a length, may really be a small polaron, which this model doesn't describe. Another valley at the zone-boundary point k = (0, 1, 0), 0.06 eV further from the gap, is left out.", "Holes, at Γ: the conductivity mass is 2.5, and α uses ⟨√m⟩² = 2.7. Summed over the polar modes, α is 3.95, and with a mean phonon of 67 meV the length √(ħ/2mω) is 4.6 Å. The polaron is bound by 281 meV, and its mass is 8.0. With the band's anisotropy, the coupling adds to the polaron's mass, to first order, as α = 5.01 would in a round band. By direction and band, the masses run from about 0.92 to 7.6 or more, so one mass stands for them only roughly. So heavy a carrier, with so short a length, may really be a small polaron, which this model doesn't describe. The band is no ellipsoid, and by a rough estimate its warping could change the polaron's mass by over a fifth. So the polaron's mass counts as no value.", "Each band within 0.12 eV of an edge is calculated out to 0.4 Å⁻¹ from it, and interpolated smoothly between the calculated directions. The conductivity mass is from the carriers' mean squared speed in those bands, by Boltzmann's weights. Their kT is set to two fifths of the phonons' energy, so that a parabolic band's current would be carried at that energy.", "For the coupling and the range of masses, a band is taken as a parabola in each direction, which understates α and the polaron's mass where it flattens further out. Where it doesn't reach the phonons' energy, the parabola is fitted where it comes nearest to that, and is rough. In the coupling, a split-off band counts by its Boltzmann factor at 300 K, or is left out if it's over 0.04 eV away and flat in some direction. A polaron's mass is the conductivity mass times the factor that Feynman's whole solution gives for the ellipsoid that best fits its band."]}, "run_times": {"this_property": ["r²SCAN DFPT Γ-point phonons, permittivity and Born charges with their ground state (12 atoms, 75 k-points, 144-point k-mesh for the field's response in a reduced basis): 5.7 min on 16 vCPUs (AMD EPYC).", "r²SCAN single point with band energies (12 atoms, 75 k-points, bands at 197 k-points): 12 s on 16 vCPUs (AMD EPYC).", "r²SCAN single point with band energies, 7 runs (12 atoms, 75 k-points): from 9 s (bands at 18 k-points) to 24 s (bands at 105 k-points) on 4 vCPUs, summing to 89 s.", "Together these used 1.7 vCPU-hours."]}}